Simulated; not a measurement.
{"film": "amorphous Ta₃N₅", "guest": "Ta", "charge": "+5", "method": "Plane-wave PAW DFT in our DFT code, at Γ, in fixed periodic cells with one added atom of the guest. Many starts were proposed by a learned potential, and r²SCAN found every structure here, with a cutoff of 330 eV, coarse grids and a held total spin. Energies are single points at those structures, with a free spin and the program's search for lower electronic states, in r²SCAN, r²SCAN+rVV10 and PBEsol at 570 eV, and in HSE06 and DD-PBE0 at 510 eV. (The cutoffs are smooth, and the program's warnings quote their upper ends, 10% higher.) Another method may prefer another site, spin or path than r²SCAN's. DD-PBE0 is PBE0 with 1/ε∞ of exact exchange, here 0.11. A full shell with a wide gap was tested for a magnetic state only in r²SCAN. There is no spin–orbit coupling, and no thermal or zero-point term. A cell's highest filled and lowest empty Kohn–Sham levels are given where they lie at the guest, shifted for its images, which can put them outside the gap.", "cells": "The film is modelled by 5 periodic cells, with no surface, which were chosen from 8 for a low energy and a wide gap. They were quenched from the melt, with springs to keep hot anions from pairing: 3 by the learned potential NEP89, under 1 GPa, at a median of about 40 K/ps and 2 by the learned potential PET-MAD-S 1.6 at a median of about 300 K/ps. The learned potential PET-MAD-S 1.6 then annealed each briefly and kept whichever of 230 or more local disturbances lowered it, and r²SCAN+rVV10 relaxed it to zero stress. This record uses 2 of them.", "check_against_measurements": "This film and charge haven't been checked. In the method's main check, which it missed, singly charged ions' barriers in SiO₂ and As₂Se₃ were about a quarter too low. Six looser comparisons were from 56% too low to 31% too high, and four disputed or doubtful measurements were missed by factors of 2 to 9.", "known_errors": "Cells' barriers scatter by a median 21% of their mean. A missed chain leaves a barrier too high, and a missed site too low. Searched twice as hard from another seed, 11 barriers under 2.8 eV moved by a mean of 7% (37% at worst). Higher ones are usually too high: 11 moved by a mean of 12% (39% at worst), mostly downwards. The RPA, at r²SCAN's structures, differed from 113 full shells' barriers by a mean of 4%, and VASP's r²SCAN from 14 barriers by 1%. In cells four times as large, 9 barriers at charge +1 moved by a mean of 1.4%, and 3 other saddles weren't found again. Real films have rarer and deeper traps, and other defects, than a few small cells do.", "film_alone": {"atoms_in_a_cell": {"N": 70, "Ta": 42}, "density_g_per_cm3": 10.28, "r²SCAN_permittivity_at_Γ_as_a_median_of_three_cells": {"static": 42.15, "optical": 8.98}, "gap_at_Γ_eV": {"r²SCAN": 1.71, "r²SCAN+rVV10": 1.7, "PBEsol": 1.41, "HSE06": 2.33, "DD-PBE0": 2.14}}, "definitions": "A cell's barrier is the highest top on the lowest chain of hops found that takes the guest from its lowest site to a site at least 10 Å away, and counts from the lowest site. The search, in r²SCAN, pulled the guest from the low sites in many directions, ran elastic bands between some of them, converged the saddles that mattered, and relaxed to both sides of each. The other methods were run only at the first site and r²SCAN's one or two highest tops, so they can miss their own highest. It's that atom's own barrier, with no field and no other defect. The charge is the whole cell's, and the barrier has no correction for its images. The film's strain energy is that of its atoms as they stand, with the guest taken away, over the untouched film. Its lasting change compares the last site with the first, each emptied and relaxed. Two of the film's atoms count as bonded up to 0.33 Å over their covalent radii's sum, unless both are Si, Ge, B or P and they share two or more N, O or C neighbours. A bond is listed as broken or made only if their distance also changes by over 0.5 Å, and a metal's contacts with metals, Si or Ge aren't listed.", "this_charge's_mean_energy_over_the_stablest_at_mid-gap_eV": {"r²SCAN": 0.0, "HSE06": 0.0}, "methods_spread_percent_of_r²SCAN's": 11, "methods_agree_on_the_cells'_order": true, "rates": {"about": "log₁₀ of the rate a second of such a move, from each method's mean barrier, with an assumed prefactor of 10¹³ a second, no field, and the film and the charge unchanged. An error of 0.2 eV is 1.5 powers of ten at 400 °C.", "100 °C": {"r²SCAN": -53.0, "r²SCAN+rVV10": -52.9, "PBEsol": -45.6, "HSE06": -52.8, "DD-PBE0": -51.2, "r²SCAN's_slowest_and_fastest_cells": [-59.4, -46.7]}, "400 °C": {"r²SCAN": -23.6, "r²SCAN+rVV10": -23.5, "PBEsol": -19.5, "HSE06": -23.5, "DD-PBE0": -22.6, "r²SCAN's_slowest_and_fastest_cells": [-27.1, -20.1]}}, "by_cell": {"cell 2": {"search": "10 paths that a learned potential proposed, 519 pulls and 22 bands met 282 sites and 71 converged saddles, in 30,189 force calls, of which the last 6,206 gained little or nothing.", "r²SCAN": {"lowest_site": {"film's_bonds_changed": {"broken": {"Ta–N": 7}, "made": {"Ta–N": 10}}, "neighbours_Å": "N 1.96, N 1.98, N 2.01, N 2.06, N 2.09, N 2.80", "guest's_Bader_charge_e": 2.68, "cell's_moment_μB": 0, "film's_strain_energy_eV": 6.46, "atoms_within_3.6_Å_of_the_guest_xyz": "N 1.63 -0.87 -0.65; N 0.33 0.97 1.70; N -1.56 0.92 -0.87; N -1.04 -1.77 -0.12; N 1.09 1.50 -0.96; N 0.78 -1.93 1.87; Ta 2.01 2.13 1.19; Ta 1.86 -2.64 0.11; Ta 2.81 0.60 -1.54; Ta 0.87 -0.48 3.24; N -2.70 0.41 2.04; Ta -3.03 1.52 0.43; Ta -3.05 -1.54 -0.32; Ta -0.96 -3.02 1.39"}, "highest_top": {"distance_from_the_lowest_site_Å": 9.2, "film's_bonds_changed_since_then": {"broken": {"Ta–N": 16}, "made": {"Ta–N": 16}}, "neighbours_Å": "N 2.04, N 2.06, N 2.14, N 2.18, N 2.32, N 2.43, N 3.00", "guest's_Bader_charge_e": 2.68, "cell's_moment_μB": 0, "film's_strain_energy_eV": 8.08, "atoms_within_3.6_Å_of_the_guest_xyz": "N -1.03 -1.68 0.51; N 0.59 -1.29 -1.49; N 1.61 -1.02 0.98; N -2.08 0.58 -0.29; N 0.38 1.15 1.98; N 1.99 1.39 -0.09; N 0.13 1.27 -2.72; Ta 0.54 -2.96 -0.11; Ta -2.80 -0.82 1.15; N -0.75 3.13 -0.09; Ta 0.03 -0.55 -3.22; Ta 2.44 1.06 1.92; N 0.17 -1.01 3.42; Ta -0.36 3.00 1.91; N -2.18 -0.33 2.84"}, "hops": [{"top_eV": 4.2, "neighbours_at_the_top_Å": "N 1.97, N 1.99, N 2.02, N 2.14, N 2.41, N 2.53, N 2.56", "next_site_eV": 1.73, "neighbours_there_Å": "N 1.91, N 1.95, N 1.96, N 2.00, N 2.21", "guest_moves_Å": 2.7, "film's_largest_move_Å": 2.3, "lesser_sites_passed": 6}, {"top_eV": 3.89, "neighbours_at_the_top_Å": "N 1.88, N 1.93, N 2.02, N 2.05, N 2.54, N 2.89, Ta 2.94, N 3.00", "next_site_eV": 3.16, "neighbours_there_Å": "N 1.97, N 1.98, N 1.99, N 2.07, N 2.12, N 2.71", "guest_moves_Å": 2.7, "film's_largest_move_Å": 1.1, "lesser_sites_passed": 2}, {"top_eV": 4.15, "neighbours_at_the_top_Å": "N 1.98, N 2.03, N 2.04, N 2.06, N 2.20, N 2.57", "next_site_eV": 2.03, "neighbours_there_Å": "N 1.94, N 2.08, N 2.10, N 2.19, N 2.20, N 2.26", "guest_moves_Å": 4.2, "film's_largest_move_Å": 2.3, "lesser_sites_passed": 6}, {"top_eV": 4.42, "neighbours_at_the_top_Å": "N 2.04, N 2.06, N 2.14, N 2.18, N 2.32, N 2.43, N 3.00", "next_site_eV": 3.37, "neighbours_there_Å": "N 1.87, N 1.94, N 2.11, N 2.11, N 2.35, N 2.92", "guest_moves_Å": 2.3, "film's_largest_move_Å": 1.7, "lesser_sites_passed": 3}, {"top_eV": 4.29, "neighbours_at_the_top_Å": "N 1.98, N 2.00, N 2.04, N 2.08, N 2.30, N 2.62", "next_site_eV": 3.43, "neighbours_there_Å": "N 1.90, N 1.92, N 2.04, N 2.09, N 2.38", "guest_moves_Å": 1.0, "film's_largest_move_Å": 2.1, "lesser_sites_passed": 2}, {"top_eV": 4.33, "neighbours_at_the_top_Å": "N 1.94, N 1.95, N 2.03, N 2.26, N 2.45, N 2.48", "next_site_eV": 3.61, "neighbours_there_Å": "N 1.95, N 1.97, N 2.06, N 2.08, N 2.18, N 2.75", "guest_moves_Å": 1.8, "film's_largest_move_Å": 0.7, "lesser_sites_passed": 1}], "film's_bonds_changed_at_the_end": {"broken": {"Ta–N": 21}, "made": {"Ta–N": 25}}, "lasting_change_in_the_film_eV": 1.56}}}, "doubts": ["Some of these results are doubtful; see the notes after them."], "notes_on_the_results": {"doubts": ["In cell 1 the guest leaves the film damaged, so a lower way probably exists, which may be a collective one.", "In cell 2 the guest leaves the film damaged, so a lower way probably exists, which may be a collective one."]}, "run_times": ["further relaxations at one charge, in r²SCAN at the searches' cutoff, in our DFT code, 2 runs (113 atoms): 93 to 147 s each on one H100.", "a stretch of the search for hops, in r²SCAN at the searches' cutoff, in our DFT code, 8 runs (113 atoms): 360 to 1,387 s each on one H100.", "searches for saddles and their ends with a learned potential, and not DFT, 4 runs (113 atoms): 540 to 889 s each on one shared H100.", "saddles from proposed paths, in r²SCAN at the searches' cutoff, in our DFT code, 2 runs (113 atoms): 254 to 432 s each on one H100.", "bands that could complete a lower chain, in r²SCAN at the searches' cutoff, in our DFT code, 4 runs (113 atoms): 36 to 63 s each on one H100.", "single points in r²SCAN, with the search for lower states, in our DFT code, 8 runs (112 to 113 atoms): 360 to 1,495 s each on 8 vCPUs (AMD EPYC 9755).", "single points in r²SCAN, then r²SCAN+rVV10, then PBEsol, with the search for lower states, in our DFT code, 5 runs (113 atoms): 282 to 465 s each on 8 vCPUs (AMD EPYC 9755).", "single points in HSE06, then DD-PBE0, with the search for lower states, in our DFT code, 5 runs (113 atoms): 20 to 60 s each on one H100.", "relaxations of the film with the guest taken out, in r²SCAN at the searches' cutoff, in our DFT code, 2 runs (112 atoms): 692 to 700 s each on 4 vCPUs (AMD EPYC 9755)."]}